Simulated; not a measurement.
{"formula": "IrPdZnAl", "space_group": "P4mm", "property": "plasma frequency and Fermi velocity", "method": {"name": "r²SCAN", "program": "The DFT code and BoltzTraP2 26.3.1", "known_error": "In our tests on 28 metals, its plasma frequencies missed the measured ones by 13% in the median and were mostly too high, most of all in the magnets Fe and FeSn, at 1.7 and 2.6 times the measured."}, "notes": ["BoltzTraP2 interpolated the bands from 324 irreducible k-points. The sums over the Fermi surface are at 300 K, without spin–orbit coupling. The plasma frequency is Drude's, unscreened. All electrons are taken to have one mean free path λ, which isn't calculated. Correlations that make electrons heavier are left out."], "values": {"plasma_frequency_eV": 5.59, "rms_fermi_velocity_1e5_m_per_s": 8.98, "resistivity_times_mean_free_path_1e-16_ohm_m2": 15.0, "lowest_plasma_frequency_eV": 4.72, "highest_plasma_frequency_eV": 5.98, "resistivity_times_mean_free_path_along_best_axis_1e-16_ohm_m2": 13.0, "resistivity_times_mean_free_path_along_worst_axis_1e-16_ohm_m2": 21.4}, "structure": {"cell": {"a": 3.023, "c": 5.999}, "sites": [["Ir", "1a", 0, 0, 0], ["Pd", "1a", 0, 0, 0.4883], ["Zn", "1b", 0.5, 0.5, 0.7442], ["Al", "1b", 0.5, 0.5, 0.2329]], "relaxed_in": "r²SCAN", "starting_structure": "a calculated one from the Alexandria database"}, "ground_state": {"method": "r²SCAN", "program": "dft", "energy_above_hull_meV_per_atom": 76, "magnetic_order": "none"}, "notes_on_the_results": {"notes": ["The plasma frequency is 5.98 eV in the ab plane and 4.72 along c, with a root mean square of 5.59. On their own k-mesh, these sums have 0.20 states per eV and atom at the Fermi level.", "The resistivity times λ is 13.0 × 10⁻¹⁶ Ω m² in the ab plane and 21.4 along c, with a harmonic mean of 15.0."]}, "run_times": {"this_property": ["r²SCAN single point with band energies, 3 runs (4 atoms, 810 k-points): from 14 s (bands at 135 k-points) to 29 s (bands at 320 k-points) on 4 vCPUs (AMD EPYC), summing to 59 s.", "BoltzTraP2, band interpolation and Boltzmann transport, 2 runs (4 atoms, 4 bands): 8 s (135 irreducible k-points) and 9 s (324 irreducible k-points) on 4 vCPUs (Intel Xeon).", "Together these used 5.1 vCPU-minutes."]}}